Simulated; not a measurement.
{"formula": "Hf3Ti3CoAs2", "space_group": "P-62m", "property": "Bader charges", "method": {"name": "r²SCAN, with Bader's analysis of the density", "program": "our DFT code", "known_error": "In our tests on over 100 crystals, our DFT code's and VASP's mean charges of an element differed by 0.01 e in the median, and by about 0.3 e at most, in perchlorates, where our DFT code's match a calculation with all the electrons."}, "notes": ["A Bader charge is not an oxidation state: in a salt it's usually smaller, and in an alloy it also counts how the atoms share the space.", "Our own script averages the atoms' charges, and gives any maximum of the density on a bond between two like atoms of a non-metal or metalloid to those atoms.", "Electrons between the atoms, as in an electride, count as an atom's unless the density has a maximum there.", "The values leave out spin–orbit coupling.", "The remaining notes are on the crystal's structure and ground state.", "r²SCAN puts the magnetic metals Cr, Fe and Co too low in energy beside many of their compounds, so one that has been made can seem unstable, most of all where that element is among its competing phases."], "values": {"mean_charges_e": {"Hf": 1.05, "Ti": 1.01, "Co": -2.26, "As": -1.96}, "mean_basin_volumes_Å3": {"Hf": 16.5, "Ti": 11.9, "Co": 20.5, "As": 23.4}}, "structure": {"cell": {"a": 7.123, "c": 3.471}, "sites": [["Hf", "3f", 0.4067, 0, 0], ["Ti", "3g", 0.7589, 0, 0.5], ["Co", "1a", 0, 0, 0], ["As", "2d", "1/3", "2/3", 0.5]], "relaxed_in": "r²SCAN", "starting_structure": "a calculated one from the Open Quantum Materials Database"}, "ground_state": {"method": "r²SCAN", "program": "our DFT code", "energy_above_hull_meV_per_atom": 13, "magnetic_order": "none"}, "run_times": {"this_property": ["Our DFT code, r²SCAN single point with Bader charges (9 atoms, 686 k-points): 57 s on 4 vCPUs (AMD EPYC)."]}}